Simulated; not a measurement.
{"formula": "Ca2Bi", "space_group": "P4/nmm", "property": "Bader charges", "method": {"name": "r²SCAN+rVV10, with Bader's analysis of the density", "program": "our DFT code", "known_error": "In our tests on over 100 crystals, our DFT code's and VASP's mean charges of an element differed by 0.01 e in the median, and by about 0.3 e at most, in perchlorates, where our DFT code's match a calculation with all the electrons."}, "notes": ["A Bader charge is not an oxidation state: in a salt it's usually smaller, and in an alloy it also counts how the atoms share the space.", "Our own script averages the atoms' charges, and gives any maximum of the density on a bond between two like atoms of a non-metal or metalloid to those atoms.", "Electrons between the atoms, as in an electride, count as an atom's unless the density has a maximum there.", "The values leave out spin–orbit coupling."], "caution": "Some of these results are doubtful; see the notes after them.", "values": {"mean_charges_e": {"Ca": null, "Bi": -2.22}, "mean_basin_volumes_Å3": {"Ca": 17.3, "Bi": 58.4}, "electrons_outside_the_atoms_per_formula_unit": null}, "structure": {"origin_choice": 2, "cell": {"a": 4.751, "c": 8.591}, "sites": [["Ca", "2a", 0.75, 0.25, 0], ["Ca", "2c", 0.25, 0.25, 0.352], ["Bi", "2c", 0.25, 0.25, 0.7284]], "relaxed_in": "r²SCAN+rVV10", "starting_structure": "a calculated one from the Alexandria database"}, "ground_state": {"method": "r²SCAN+rVV10", "program": "our DFT code", "energy_above_hull_meV_per_atom": 56, "magnetic_order": "ferromagnetic", "kind_of_order_is_decided_in_this_method": false}, "notes_on_the_results": {"notes": ["The density has maxima away from the nuclei, whose 0.28 electrons per formula unit belong to no atom.", "Some are so faint that a small change of the density could remove them. Ca has +1.25 e with them and about +1.11 without, so its charge is not settled.", "The basins leave out 4% of the cell, where the density is under 0.001 electrons per bohr³ or belongs to no atom.", "The remaining notes are on the crystal's structure and ground state.", "The crystal lies 56 meV per atom above another structure of this formula, one from the Materials Project in space group I4/mmm.", "The magnetic order is undecided, since the lowest states are too close to rank with confidence. DFT often gives a metal weak moments that the real one lacks, so this one's may not be real."]}, "run_times": {"this_property": ["Our DFT code, r²SCAN+rVV10 single point with Bader charges (6 atoms, 512 k-points, spin-polarised): 19 s on 16 vCPUs (Intel Xeon)."]}}